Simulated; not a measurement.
{"formula": "HfZr3Sb4", "space_group": "R3", "property": "relaxed structure and formation energy", "method": {"name": "r²SCAN", "program": "dft", "known_error": "On compounds other than oxides and halides in our tests, it missed measured formation enthalpies by 0.06 eV per atom and volumes by 1.6% on average. Its competing phases and elements may have used one too. Put on one zero, their energies agreed within 0.13 meV per atom in nine of ten, but about one magnetic run in fifty ended in another state."}, "notes": ["A learned potential took the relaxation's first steps, and DFT finished it. No distortion of lower symmetry was looked for, except any that an order of spins or orbitals brings, so the crystal may be unstable against one.", "The values with spin–orbit coupling rest on a further run, with no atom moved. All the others leave it out.", "The hull is built from a list of measured and predicted phases of these elements, in the same method. Most of those were relaxed by a learned potential and then loosely by DFT, which in a few left the potential's cell as it was.", "In our tests the cohesive energies of 22 transition metals missed by 0.4 eV per atom on average, and a compound carries its elements' errors in proportion.", "The states at the Fermi level are averaged over about 0.1 eV.", "A label such as Sb1 counts that element's sites, in the structure's order.", "The formation energy is relative to hcp Hf, ω-Zr (lower in r²SCAN than its usual form) and rhombohedral Sb.", "Our list of phases has no other structure of this formula, so none was compared."], "values": {"formation_energy_eV_per_atom": -0.757, "energy_above_hull_meV_per_atom": 16, "cohesive_energy_eV_per_atom": 4.96, "band_gap_eV": 0.0, "states_at_fermi_level_per_eV_per_atom": 0.42, "unenhanced_sommerfeld_coefficient_mJ_per_K2_per_mol_of_atoms": 0.98, "density_g_per_cm3": 8.61, "volume_Å3_per_atom": 22.64, "magnetic_order": "none", "formation_energy_with_spin_orbit_eV_per_atom": -0.757, "band_gap_with_spin_orbit_eV": 0.0, "states_at_fermi_level_with_spin_orbit_per_eV_per_atom": 0.42, "dimensions_of_bonding": 3, "is_polar": true, "nearest_neighbours_Å": {"Hf–Sb": 2.95, "Zr–Sb": 2.95}, "neighbours": {"Hf": "7 Sb (1 at 2.95, 3 at 2.97 and 3 at 3.12 Å) and 6 Zr (3 at 3.47 and 3 at 3.48 Å)", "Zr": "7 Sb at 2.95 to 3.12 Å, 4 Zr (2 at 3.47 and 2 at 3.49 Å) and 2 Hf at 3.47 and 3.48 Å", "Sb1": "1 Hf at 2.95 Å, 6 Zr (3 at 2.98 and 3 at 3.11 Å) and 6 Sb at 3.50 Å", "Sb2": "5 Zr at 2.95 to 3.12 Å, 2 Hf at 2.97 and 3.12 Å and 6 Sb (4 at 3.50 and 2 at 3.51 Å)"}, "lowest_mixture_of_other_formulas": [{"formula": "HfZr2Sb3", "space_group": "Cmcm", "share_of_atoms": 0.75, "formation_energy_eV_per_atom": -0.759, "structure_is_from": "our own calculations"}, {"formula": "ZrSb", "space_group": "Cmcm", "share_of_atoms": 0.25, "formation_energy_eV_per_atom": -0.814, "structure_is_from": "the Materials Project"}], "energy_above_that_mixture_meV_per_atom": 16}, "structure": {"cell": {"a": 8.004, "c": 9.794}, "sites": [["Hf", "3a", 0, 0, 0], ["Zr", "9b", 0.0248, 0.7619, 0.4748], ["Sb", "3a", 0, 0, 0.6992], ["Sb", "9b", 0.1044, 0.3946, 0.9085]], "relaxed_in": "r²SCAN", "before_relaxation": {"source": "a guess, made by putting other elements into another crystal's structure, and relaxing or resizing it with learned potentials", "space_group": "R3", "cell": {"a": 8.031, "c": 9.793}, "sites": [["Hf", "3a", 0, 0, 0], ["Zr", "9b", 0.0248, 0.7612, 0.4758], ["Sb", "3a", 0, 0, 0.6977], ["Sb", "9b", 0.1056, 0.394, 0.91]]}}, "notes_on_the_results": {"notes": ["The relaxed crystal is itself among the listed phases, one built by analogy with a form of Zr₃TiSb₄.", "No lower state came from starting with parallel spins."]}, "run_times": {"relaxation_and_ground_state": ["The learned potential PET-MAD, first guess at the structure, which DFT may not use (8 atoms): 9 s on 4 vCPUs (Intel Xeon).", "r²SCAN single point, 5 runs (8 atoms): from 12 s (196 k-points, light settings) to 36 s (500 k-points) on 4 vCPUs (AMD EPYC), summing to 1.8 min.", "r²SCAN relaxation (8 atoms, 250 k-points, 5 steps): 14 s on 16 vCPUs (AMD EPYC).", "r²SCAN single point with band energies (8 atoms, 250 k-points, bands at 200 k-points): 16 s on 16 vCPUs (AMD EPYC).", "r²SCAN single point with density of states (8 atoms, 108 k-points, 864-point k-mesh for the density of states): 12 s on 16 vCPUs (AMD EPYC).", "r²SCAN+SOC single point with density of states (8 atoms, 108 k-points, 864-point k-mesh for the density of states): 41 s on 16 vCPUs (AMD EPYC).", "Together these used 30 vCPU-minutes."]}}